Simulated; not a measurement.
{"material": "ZrO2 with Sc on 6.25% of the cation sites and F on 3.12% of the anion sites, stress-free", "wanted": "its permittivity, stiffness and piezoelectric constants", "series": ["Fluorite oxides with 2 Sc on cation sites and 2 F on anion sites, in a cell of 32 formula units, stress-free: the host changes", "ZrO2 with 2 X on cation sites and 2 F on anion sites, in a cell of 32 formula units, stress-free: the element X changes", "ZrO2 with n Sc on cation sites and n F on anion sites, in a cell of 32 formula units, stress-free: the number n changes", "ZrO2 with 2 Sc on cation sites and 2 X on anion sites, in a cell of 32 formula units, stress-free: the element X changes"], "method": "Plane-wave PAW DFT in our DFT code, at 0 K, in a neutral periodic cell of 32 formula units, Zr30Sc2O62F2, with a smooth cutoff centred at 570 eV (510 in HSE06). Structures were searched with the learned potential PET-MAD, and relaxed on the forces of r²SCAN+rVV10. The cations are in one fixed quasi-random arrangement. Vacancies and guest anions are on the lowest sites that a search of each stress-free phase found. The search for the tetragonal phase leans against forms in which Hf and Zr lose their eighth bond, so such a form can lie lower. The cell's edges are relaxed and its angles held, but for the monoclinic one. Values in r²SCAN, PBEsol, LDA and HSE06 are each relaxed again in that functional, on its own lattice. Gaps are between the last filled and the first empty level on four k-points that include Γ, after a search for lower electronic states. Optical permittivities and Born charges are by perturbation theory, on k-points that our DFT code refines. The ions' harmonic response, the stiffness and the Berry phases are by finite differences on the k-point (¼, ¼, ¼), and in HSE06 on those four points.", "definitions": "Permittivities are relative and at fixed strain, stiffnesses are at fixed field, and piezoelectric constants are the proper ones. All are those of one domain, with no part from moving walls, hopping defects or a change of phase. Axes 1, 2 and 3 are x, y and z, which lie along or near each cell's a, b and c. In the polar phase a is the long axis, and c points along the polarisation as counted from the fluorite structure. The tetragonal phase has a cell like the fluorite's, and its fourfold axis is that of its largest shift, which is usually a. d33f is along c, with the plane across it clamped. A mean is a third of the trace. The effective polar frequency is that at which one vibration with all the Born charges' strength would give the ions' part of the permittivity. The shifts are means along axis 3, for a field or a strain along it, and linearity is tested only there. Coordinations are Hoppe's effective ones.", "known_errors": ["Mean errors of r²SCAN+rVV10 against measurements at room temperature, with marks that were set beforehand: monoclinic and polar fluorites' static permittivity, 17% on 4 values (mark 25%); bulk yttria-stabilised zirconia's static permittivity, 21% on 4 values (mark 20%) and 44% on 1 change with doping, which misses; doped tetragonal and cubic films' static permittivity, 41% on 6 values (mark 25%), which misses; yttria-stabilised zirconia's optical permittivity, 9% on 1 value (mark 10%).", "For HfO2 and its alloys alone, the sizes were off by these amounts: static permittivity −31 to +145% (8 values).", "For ZrO2 and its alloys alone, the sizes were off by these amounts: static permittivity −11 to +27% (6 values); optical permittivity +9% (1 value).", "Laboratories differ by up to about half on these permittivities. Stiffnesses, piezoelectric constants, strained films and uncompensated vacancies weren't checked against measurements.", "Against denser k-meshes, in one or two doped cells, the semilocal permittivities, stiffnesses and e33 moved by 0.2% at most, and the shears' e by under 2%, but the one k-point splits tetragonal HfO2's two equal principal values by up to 6%.", "In 16 polar cells VASP, along our DFT code's patterns of shifts, differed on average by 2.9% in the ions' part of ε33, 3.7% in e33 and 0.6% in C33.", "In 3 doped hafnias, the standard deviation between two or three quasi-random arrangements was 0 to 2% in the monoclinic phase's mean static permittivity, 1 to 5% in the polar one's, 18 to 39% in the tetragonal one's and 7 to 43% in e33.", "In 5 doped zirconias, the standard deviation between two or three quasi-random arrangements was 0 to 1% in the monoclinic phase's mean static permittivity, 1 to 10% in the polar one's, 2 to 7% in the tetragonal one's and 3 to 32% in e33."], "phases": {"polar orthorhombic (Pca2₁)": {"mean_static_permittivity": {"r²SCAN+rVV10": 24.2, "r²SCAN": 24.9, "PBEsol": 25.5, "LDA": 23.8, "HSE06": 24.0}, "static_permittivity_11_22_33": {"r²SCAN+rVV10": [20.8, 25.6, 26.1], "r²SCAN": [21.3, 26.6, 26.9], "PBEsol": [22.1, 27.5, 27.0], "LDA": [20.7, 25.5, 25.1], "HSE06": [20.5, 25.5, 25.9]}, "mean_optical_permittivity": {"r²SCAN+rVV10": 4.97, "r²SCAN": 4.94, "PBEsol": 5.41, "LDA": 5.4, "HSE06": 4.6}, "e33_C_per_m2": {"r²SCAN+rVV10": -1.51, "r²SCAN": -1.34, "PBEsol": -1.42, "LDA": -1.62, "HSE06": -1.29}, "e31_C_per_m2": {"r²SCAN+rVV10": -1.61, "r²SCAN": -1.87, "PBEsol": -1.54, "LDA": -1.18, "HSE06": -1.98}, "e32_C_per_m2": {"r²SCAN+rVV10": -1.81, "r²SCAN": -1.81, "PBEsol": -1.73, "LDA": -1.64, "HSE06": -1.73}, "e15_C_per_m2": {"r²SCAN+rVV10": -0.27, "r²SCAN": -0.32, "PBEsol": -0.28, "LDA": -0.2, "HSE06": -0.35}, "e24_C_per_m2": {"r²SCAN+rVV10": 0.66, "r²SCAN": 0.66, "PBEsol": 0.7, "LDA": 0.7, "HSE06": 0.57}, "d33_pm_per_V": {"r²SCAN+rVV10": -2.3, "r²SCAN": -1.6, "PBEsol": -2.2, "LDA": -3.1, "HSE06": -1.4}, "d31_pm_per_V": {"r²SCAN+rVV10": -2.5, "r²SCAN": -3.8, "PBEsol": -2.5, "LDA": -0.8, "HSE06": -4.4}, "d32_pm_per_V": {"r²SCAN+rVV10": -3.1, "r²SCAN": -2.9, "PBEsol": -3.0, "LDA": -2.9, "HSE06": -2.5}, "d15_pm_per_V": {"r²SCAN+rVV10": -3.1, "r²SCAN": -4.0, "PBEsol": -3.4, "LDA": -2.2, "HSE06": -4.4}, "d24_pm_per_V": {"r²SCAN+rVV10": 7.7, "r²SCAN": 7.8, "PBEsol": 8.7, "LDA": 8.3, "HSE06": 6.5}, "d33f_pm_per_V": {"r²SCAN+rVV10": -4.05, "r²SCAN": -3.58, "PBEsol": -3.93, "LDA": -4.35, "HSE06": -3.3}, "C11_C22_C33_GPa": {"r²SCAN+rVV10": [371, 380, 372], "r²SCAN": [349, 379, 376], "PBEsol": [358, 367, 361], "LDA": [396, 386, 373], "HSE06": [344, 394, 391]}, "C23_C13_C12_GPa": {"r²SCAN+rVV10": [125, 107, 143], "r²SCAN": [125, 99, 133], "PBEsol": [124, 108, 141], "LDA": [132, 125, 162], "HSE06": [128, 96, 130]}, "C44_C55_C66_GPa": {"r²SCAN+rVV10": [86, 88, 122], "r²SCAN": [84, 82, 117], "PBEsol": [80, 82, 116], "LDA": [85, 91, 126], "HSE06": [87, 80, 117]}, "Hill_bulk_and_shear_moduli_GPa": {"r²SCAN+rVV10": [208, 107], "r²SCAN": [201, 104], "PBEsol": [203, 101], "LDA": [221, 108], "HSE06": [203, 106]}, "gap_eV": {"r²SCAN+rVV10": 4.4, "r²SCAN": 4.4, "PBEsol": 3.87, "LDA": 3.9, "HSE06": 5.58}, "lattice_constants_A": {"r²SCAN+rVV10": [5.267, 5.058, 5.087], "r²SCAN": [5.282, 5.069, 5.101], "PBEsol": [5.254, 5.048, 5.075], "LDA": [5.209, 5.013, 5.034], "HSE06": [5.266, 5.055, 5.088]}, "what_explains_them_in_r²SCAN+rVV10": {"volume_per_cation_site_A3": 33.87, "density_g_per_cm3": 5.908, "by_element": {"Sc": {"coordination": 6.9, "bond_A": 2.15, "bader_charge_e": 2.14, "mean_born_charge_e": 3.99, "shift_against_O_pm_per_MV_per_cm": 0.98, "shift_against_O_pm_per_percent_of_strain": -1.43}, "Zr": {"coordination": 6.7, "bond_A": 2.145, "bader_charge_e": 2.69, "mean_born_charge_e": 5.35, "shift_against_O_pm_per_MV_per_cm": 0.86, "shift_against_O_pm_per_percent_of_strain": -1.09}, "O": {"coordination": 3.4, "bond_A": 2.142, "bader_charge_e": -1.34, "mean_born_charge_e": -2.67}, "F": {"coordination": 2.9, "bond_A": 2.219, "bader_charge_e": -0.82, "mean_born_charge_e": -1.54, "shift_against_O_pm_per_MV_per_cm": -0.52, "shift_against_O_pm_per_percent_of_strain": 0.81}}, "largest_shear_stress_that_the_held_shape_leaves_GPa": 0.3, "anions'_mean_polar_shift_A": 0.287, "vacancies'_and_guest_anions'_sites": [{"what": "F", "bonded_sites": ["Sc", "Zr", "Zr"], "nearest_dopant_A": 2.0}, {"what": "F", "bonded_sites": ["Sc", "Zr", "Zr"], "nearest_dopant_A": 2.0}], "effective_polar_frequency_per_cm": 309, "ions'_part_of_the_permittivity_33": {"linear": 21.2, "between fields of ±1 MV/cm": 21.2}, "with_the_ions_clamped": {"e33_C_per_m2": 0.62, "C33_GPa": 416}, "ions'_part_of_e33_C_per_m2": {"linear": -2.13, "between strains of ±0.5%": -2.13}}}, "tetragonal (P4₂/nmc)": {"mean_static_permittivity": {"r²SCAN+rVV10": 48.6, "r²SCAN": 55.5, "PBEsol": 52.3, "LDA": 40.6, "HSE06": 52.1}, "static_permittivity's_principal_values": {"r²SCAN+rVV10": [18.5, 59.9, 67.5], "r²SCAN": [18.4, 69.7, 78.3], "PBEsol": [19.9, 64.1, 73.0], "LDA": [20.4, 48.5, 53.0], "HSE06": [18.6, 66.3, 71.2]}, "mean_optical_permittivity": {"r²SCAN+rVV10": 5.0, "r²SCAN": 4.97, "PBEsol": 5.47, "LDA": 5.48, "HSE06": 4.64}, "Hill_bulk_and_shear_moduli_GPa": {"r²SCAN+rVV10": [186, 73]}, "gap_eV": {"r²SCAN+rVV10": 4.6, "r²SCAN": 4.63, "PBEsol": 4.03, "LDA": 3.98, "HSE06": 5.77}, "lattice_constants_A": {"r²SCAN+rVV10": [5.2, 5.083, 5.083], "r²SCAN": [5.226, 5.095, 5.095], "PBEsol": [5.179, 5.071, 5.071], "LDA": [5.11, 5.032, 5.032], "HSE06": [5.205, 5.078, 5.079]}, "share_of_Hf_and_Zr_with_eight_bonds_of_those_that_vacancies_allow": {"r²SCAN+rVV10": 1.0, "r²SCAN": 1.0, "PBEsol": 1.0, "LDA": 1.0, "HSE06": 1.0}, "what_explains_them_in_r²SCAN+rVV10": {"volume_per_cation_site_A3": 33.59, "density_g_per_cm3": 5.958, "by_element": {"Sc": {"coordination": 6.1, "bond_A": 2.12, "bader_charge_e": 2.14, "mean_born_charge_e": 4.0, "shift_against_O_pm_per_MV_per_cm": 2.9}, "Zr": {"coordination": 6.7, "bond_A": 2.154, "bader_charge_e": 2.7, "mean_born_charge_e": 5.41, "shift_against_O_pm_per_MV_per_cm": 2.4}, "O": {"coordination": 3.3, "bond_A": 2.151, "bader_charge_e": -1.35, "mean_born_charge_e": -2.7}, "F": {"coordination": 2.7, "bond_A": 2.21, "bader_charge_e": -0.82, "mean_born_charge_e": -1.6, "shift_against_O_pm_per_MV_per_cm": -3.39}}, "largest_shear_stress_that_the_held_shape_leaves_GPa": 0.3, "anions'_mean_tetragonal_shift_along_a_b_c_A": [0.26, 0.0, 0.01], "vacancies'_and_guest_anions'_sites": [{"what": "F", "bonded_sites": ["Sc", "Zr", "Zr", "Zr"], "nearest_dopant_A": 2.1}, {"what": "F", "bonded_sites": ["Sc", "Zr", "Zr", "Zr"], "nearest_dopant_A": 2.1}], "effective_polar_frequency_per_cm": 206, "ions'_part_of_the_permittivity_33": {"linear": 60.7, "between fields of ±1 MV/cm": 60.7}}}, "monoclinic (P2₁/c)": {"mean_static_permittivity": {"r²SCAN+rVV10": 19.2, "r²SCAN": 19.6, "PBEsol": 20.1, "LDA": 18.9, "HSE06": 18.8}, "static_permittivity's_principal_values": {"r²SCAN+rVV10": [16.0, 20.2, 21.4], "r²SCAN": [16.4, 20.5, 21.7], "PBEsol": [16.7, 21.0, 22.5], "LDA": [15.8, 19.8, 21.3], "HSE06": [16.1, 19.6, 20.8]}, "mean_optical_permittivity": {"r²SCAN+rVV10": 4.8, "r²SCAN": 4.77, "PBEsol": 5.2, "LDA": 5.2, "HSE06": 4.43}, "Hill_bulk_and_shear_moduli_GPa": {"r²SCAN+rVV10": [177, 90]}, "gap_eV": {"r²SCAN+rVV10": 4.2, "r²SCAN": 4.23, "PBEsol": 3.66, "LDA": 3.66, "HSE06": 5.38}, "lattice_constants_A": {"r²SCAN+rVV10": [5.303, 5.136, 5.216], "r²SCAN": [5.335, 5.158, 5.211], "PBEsol": [5.3, 5.132, 5.2], "LDA": [5.247, 5.09, 5.168], "HSE06": [5.324, 5.153, 5.189]}, "what_explains_them_in_r²SCAN+rVV10": {"angles_deg": [90.0, 90.0, 99.3], "volume_per_cation_site_A3": 35.05, "density_g_per_cm3": 5.71, "by_element": {"Sc": {"coordination": 6.8, "bond_A": 2.147, "bader_charge_e": 2.14, "mean_born_charge_e": 3.97, "shift_against_O_pm_per_MV_per_cm": 0.56}, "Zr": {"coordination": 6.7, "bond_A": 2.141, "bader_charge_e": 2.68, "mean_born_charge_e": 5.27, "shift_against_O_pm_per_MV_per_cm": 0.56}, "O": {"coordination": 3.5, "bond_A": 2.141, "bader_charge_e": -1.34, "mean_born_charge_e": -2.63}, "F": {"coordination": 2.9, "bond_A": 2.191, "bader_charge_e": -0.81, "mean_born_charge_e": -1.52, "shift_against_O_pm_per_MV_per_cm": -0.02}}, "vacancies'_and_guest_anions'_sites": [{"what": "F", "bonded_sites": ["Sc", "Zr", "Zr"], "nearest_dopant_A": 2.0}, {"what": "F", "bonded_sites": ["Sc", "Zr", "Zr"], "nearest_dopant_A": 2.0}], "effective_polar_frequency_per_cm": 350, "ions'_part_of_the_permittivity_33": {"linear": 15.3, "between fields of ±1 MV/cm": 15.3}}}}, "changes": {"from": "ZrO2, stress-free", "the polar phase's mean static permittivity": {"r²SCAN+rVV10": -0.8, "r²SCAN": -0.9, "PBEsol": -0.9, "LDA": -0.7, "HSE06": -0.8, "methods_agree_on_the_sign": "yes"}, "the polar phase's e33, in C/m²": {"r²SCAN+rVV10": 0.15, "r²SCAN": 0.14, "PBEsol": 0.14, "LDA": 0.16, "HSE06": 0.12, "methods_agree_on_the_sign": "yes"}, "the polar phase's d33 with its plane clamped, in pm/V": {"r²SCAN+rVV10": 0.38, "r²SCAN": 0.32, "PBEsol": 0.36, "LDA": 0.41, "HSE06": 0.26, "methods_agree_on_the_sign": "yes"}, "the tetragonal phase's mean static permittivity": {"r²SCAN+rVV10": -0.1, "r²SCAN": -1.3, "PBEsol": 0.8, "LDA": 0.4, "HSE06": -0.2, "methods_agree_on_the_sign": "no"}, "the monoclinic phase's mean static permittivity": {"r²SCAN+rVV10": -0.6, "r²SCAN": -0.5, "PBEsol": -0.5, "LDA": -0.6, "HSE06": -0.4, "methods_agree_on_the_sign": "yes"}}, "r²SCAN+rVV10_structure_of_the_polar_phase": {"cell_A": [[10.534, 0.0, 0.0], [0.0, 10.115, 0.0], [0.0, 0.0, 10.173]], "fractional_positions": {"Sc": "0.9775 0.9808 0.9932; 0.7724 0.4795 0.7452", "Zr": "0.9841 0.9911 0.5017; 0.0143 0.7562 0.7515; 0.0156 0.7597 0.2499; 0.9832 0.4909 0.9970; 0.9826 0.4934 0.5028; 0.0147 0.2564 0.7509; 0.0132 0.2640 0.2577; 0.7664 0.9905 0.7502; 0.7679 0.9940 0.2495; 0.7368 0.7625 0.0086; 0.7352 0.7577 0.4996; 0.7659 0.4925 0.2501; 0.7364 0.2572 0.0001; 0.7338 0.2587 0.5015; 0.4842 0.9918 0.9985; 0.4846 0.9928 0.4989; 0.5083 0.7619 0.7458; 0.5144 0.7598 0.2506; 0.4885 0.4920 0.9999; 0.4860 0.4907 0.5013; 0.5180 0.2600 0.7505; 0.5163 0.2586 0.2503; 0.2618 0.9920 0.7514; 0.2637 0.9911 0.2498; 0.2322 0.7598 0.0010; 0.2335 0.7586 0.4996; 0.2655 0.4923 0.7491; 0.2660 0.4923 0.2485; 0.2422 0.2626 0.9970; 0.2350 0.2588 0.4999", "O": "0.8627 0.8514 0.8747; 0.8836 0.8542 0.6250; 0.8668 0.8575 0.3750; 0.8799 0.8511 0.1260; 0.9319 0.5883 0.8199; 0.8164 0.5900 0.5675; 0.9340 0.5901 0.3192; 0.8146 0.5883 0.0676; 0.8703 0.3488 0.8757; 0.8838 0.3534 0.6243; 0.8666 0.3561 0.3755; 0.8866 0.3556 0.1257; 0.9341 0.0861 0.8147; 0.8151 0.0884 0.5684; 0.9349 0.0919 0.3200; 0.8192 0.0902 0.0704; 0.6147 0.8851 0.8752; 0.6332 0.8927 0.6255; 0.6155 0.8943 0.3747; 0.6330 0.8967 0.1257; 0.5665 0.6604 0.5704; 0.6839 0.6615 0.3168; 0.5678 0.6613 0.0675; 0.6176 0.3929 0.8756; 0.6334 0.3924 0.6245; 0.6169 0.3950 0.3747; 0.6359 0.3931 0.1253; 0.6822 0.1563 0.8211; 0.5663 0.1593 0.5698; 0.6834 0.1607 0.3197; 0.5652 0.1593 0.0695; 0.3636 0.8564 0.8735; 0.3824 0.8573 0.6240; 0.3657 0.8558 0.3742; 0.3837 0.8572 0.1236; 0.4386 0.5906 0.8182; 0.3178 0.5914 0.5705; 0.4343 0.5902 0.3190; 0.3168 0.5895 0.0683; 0.3680 0.3576 0.8740; 0.3840 0.3554 0.6244; 0.3660 0.3567 0.3738; 0.3867 0.3567 0.1234; 0.4326 0.0903 0.8195; 0.3150 0.0900 0.5690; 0.4328 0.0907 0.3194; 0.3125 0.0908 0.0683; 0.1147 0.8909 0.8744; 0.1333 0.8940 0.6245; 0.1161 0.8946 0.3754; 0.1327 0.8936 0.1257; 0.1842 0.6585 0.8196; 0.0675 0.6599 0.5701; 0.1842 0.6601 0.3193; 0.0668 0.6570 0.0708; 0.1183 0.3933 0.8756; 0.1343 0.3940 0.6254; 0.1158 0.3964 0.3761; 0.1355 0.3852 0.1250; 0.1830 0.1600 0.8227; 0.0666 0.1606 0.5677; 0.1822 0.1615 0.3156", "F": "0.6856 0.6556 0.8175; 0.0641 0.1563 0.0671"}}, "run_times": ["one phase's search with PET-MAD, and its r²SCAN+rVV10 relaxations in our DFT code, 6 runs (96 atoms): 437 to 3,283 s each on 8 vCPUs (AMD EPYC, Intel Xeon).", "r²SCAN+rVV10 relaxations and responses to fields and strains, for 3 phases, in our DFT code (96 atoms): 3,688 s on 16 vCPUs (Intel Xeon 6975P-C).", "the phases relaxed again in r²SCAN, in our DFT code, with steps from PET-MAD (96 atoms): 212 s on 8 vCPUs (Intel Xeon).", "r²SCAN relaxations and responses to fields and strains, for 3 phases, in our DFT code (96 atoms): 2,685 s on 16 vCPUs (Intel Xeon).", "the phases relaxed again in PBEsol, in our DFT code, with steps from PET-MAD (96 atoms): 336 s on 8 vCPUs (Intel Xeon).", "PBEsol relaxations and responses to fields and strains, for 3 phases, in our DFT code (96 atoms): 2,426 s on 16 vCPUs (Intel Xeon).", "the phases relaxed again in LDA, in our DFT code, with steps from PET-MAD (96 atoms): 416 s on 8 vCPUs (Intel Xeon).", "LDA relaxations and responses to fields and strains, for 3 phases, in our DFT code (96 atoms): 1,577 s on 16 vCPUs (Intel Xeon).", "HSE06 relaxations and responses to fields and strains, for 3 phases, in our DFT code (96 atoms): 324 s on one H100."]}